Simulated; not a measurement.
{"formula": "Ba6P3N", "space_group": "R-3", "property": "Bader charges", "method": {"name": "r²SCAN+rVV10, with Bader's analysis of the density", "program": "our DFT code", "known_error": "In our tests on over 100 crystals, our DFT code's and VASP's mean charges of an element differed by 0.01 e in the median, and by about 0.3 e at most, in perchlorates, where our DFT code's match a calculation with all the electrons."}, "notes": ["Sites are numbered by element in the order of the structure's list, and are given only where an element's atoms differ by 0.05 e or more.", "A Bader charge is not an oxidation state: in a salt it's usually smaller, and in an alloy it also counts how the atoms share the space.", "Our own script averages the atoms' charges, and gives any maximum of the density on a bond between two like atoms of a non-metal or metalloid to those atoms."], "caution": "The crystal's structure or ground state is in some doubt; see the notes after the results.", "values": {"mean_charges_e": {"Ba": 1.27, "P": -1.92, "N": -1.87}, "charges_of_unlike_sites_e": {"N1": -1.82, "N2": -1.91}, "mean_basin_volumes_Å3": {"Ba": 32.4, "P": 48.7, "N": 22.5}}, "structure": {"cell": {"a": 13.417, "c": 13.968}, "sites": [["Ba", "18f", 0.0356, 0.1983, 0.3981], ["Ba", "18f", 0.0354, 0.1927, 0.902], ["P", "18f", 0.0531, 0.2714, 0.1773], ["N", "3a", 0, 0, 0], ["N", "3b", 0, 0, 0.5]], "relaxed_in": "r²SCAN+rVV10", "starting_structure": "a calculated one from the Alexandria database"}, "ground_state": {"method": "r²SCAN+rVV10", "program": "our DFT code", "energy_above_hull_meV_per_atom": 70, "magnetic_order": "none"}, "notes_on_the_results": {"notes": ["The remaining notes are on the crystal's structure and ground state.", "At its size, the gap in r²SCAN+rVV10 is typically 20 to 40% too narrow, by our tests, and can be under half the real one."]}, "run_times": {"this_property": ["Our DFT code, r²SCAN+rVV10 single point with Bader charges (20 atoms, 54 k-points): 18 s on 16 vCPUs (AMD EPYC)."]}}